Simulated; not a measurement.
{"material": "amorphous C₇₄H₁₉B₇ at 2.886 g/cm³", "family": "covalent amorphous films", "design": {"base": "C", "second": "H", "second_percent": 19, "third": "B", "third_percent": 7, "fourth": null, "fourth_percent": 0, "packing": 97}, "nominal_atomic_percent": {"B": 7.0, "C": 74.0, "H": 19.0}, "method": "One cell of this glass, which learned potentials quenched from the melt and DFT then relaxed. One cell's values scatter about the glass's. Springs hindered gas molecules from forming while it was hot, and where there is Si they also hinder any O from bonding to C or H. The density is an input. So fast a quench leaves far more dangling bonds than a real film has, and the composition may really crystallise or unmix. VASP then calculated the cells in r²SCAN+rVV10 at one k-point, without spin. A cell counts as relaxed if no force is over 0.15 eV/Å. A learned potential proposes how the ions follow a strain or a field, and directions in which it slides are pinned. That can leave one cell's modulus a fifth too high. The moduli are Voigt's averages, an upper bound. Neighbours are counted within 0.4 Å of the sum of their covalent radii but not across four-membered rings, and their means are over the atoms other than hydrogen. The mean bond length averages each kind of bond's median, and leaves out bonds to hydrogen. The formation energy is from the elements' crystals and molecules, whose runs had their own cutoff and k-meshes, with no correction. The electrons' responses are plain r²SCAN's. The spectrum is of independent electrons on a finer mesh, with the empty bands raised by HSE06's shift. The index is at 633 nm, from ε∞ in a finite field, with that spectrum's dispersion. A defect's absorption can pull a cell's index below √ε∞.", "check_against_measurements": {"summary": "Against measurements on deposited films, at their measured densities, this method's mean error, and its root-mean-square error in a change, were: Young's modulus 15% high and 31% (9 cases, and 4 with no value); index 31% high and 76% (10 cases, and 7 with no value); dielectric constant κ 4% low and 23% (13 cases, and 1 with no value). Over amorphous materials of all sorts, they were 1% high and 2% for 50 bond lengths, and 1% high and 13% for 53 coordination numbers. The index did no better than predicting no change. No formation energy or thermal conductivity was compared.", "properties": {"Young's modulus": {"bar": "missed, with an error in a change of 31%, against a bar of 22% and 143% for predicting no change", "least_change_taken_as_resolved": "37%"}, "dielectric constant κ": {"bar": "missed, with an error in a change of 23%, against a bar of 15% and 40% for predicting no change", "least_change_taken_as_resolved": "27%"}, "mean bond length": {"bar": "missed, with an error in a change of 2.7% among films, against a bar of 2% and 22% for predicting no change", "least_change_taken_as_resolved": "4%"}, "mean coordination number": {"bar": "missed, with an error in a change of 13% (15% among films), against a bar of 10% and 69% for predicting no change", "least_change_taken_as_resolved": "17%"}}, "failed": {"refractive index": "an error in a change of 76%, against a bar of 3.5% and 18% for predicting no change"}}, "atoms_in_the_cell": {"B": 8, "C": 85, "H": 22}, "density_g_per_cm3": 2.886, "youngs_modulus_gpa": 595.101, "mean_coordination": 3.763, "mean_bond_length_angstrom": 1.526, "formation_energy_ev_per_atom": 0.425, "pressure_gpa": 24.696, "bulk_modulus_gpa": 339.869, "shear_modulus_gpa": 246.282, "failures": [], "structure_from_the_learned_potential": {"cubic_cell_side_angstrom": 8.662, "positions_angstrom": {"B": [[8.417, 8.01, 8.279], [4.535, 0.726, 7.552], [7.675, 3.938, 6.966], [6.754, 8.162, 4.732], [1.158, 2.174, 6.97], [0.116, 7.692, 1.706], [4.641, 2.083, 1.591], [3.922, 5.221, 5.169]], "C": [[0.252, 0.502, 0.638], [2.116, 8.283, 8.371], [0.354, 3.568, 0.427], [5.029, 8.046, 6.623], [7.534, 5.564, 3.146], [6.583, 3.278, 6.037], [7.583, 5.628, 0.366], [4.155, 3.004, 6.402], [4.142, 1.534, 6.255], [2.538, 4.912, 0.204], [6.075, 2.728, 8.381], [0.441, 7.706, 5.296], [0.195, 1.508, 3.121], [8.121, 2.739, 2.819], [6.504, 7.723, 1.098], [2.731, 8.036, 5.884], [0.431, 3.787, 3.287], [7.09, 8.442, 3.334], [6.421, 3.865, 4.648], [0.129, 4.981, 0.907], [3.872, 4.977, 0.845], [7.339, 8.22, 7.106], [3.113, 8.476, 4.545], [2.929, 0.941, 5.586], [6.491, 1.785, 5.982], [4.283, 7.826, 0.469], [1.477, 5.728, 0.84], [0.774, 8.48, 4.087], [5.373, 8.473, 5.221], [0.173, 4.286, 4.712], [5.066, 5.125, 0.204], [6.716, 2.827, 3.43], [2.339, 3.28, 4.777], [7.476, 5.047, 4.584], [1.756, 0.372, 0.921], [2.828, 4.885, 7.358], [1.759, 1.94, 5.392], [7.722, 7.581, 5.715], [6.141, 8.25, 2.368], [7.964, 2.826, 1.335], [1.959, 3.513, 3.341], [5.079, 4.417, 2.872], [4.786, 8.222, 2.748], [7.096, 1.038, 6.949], [3.141, 3.463, 7.26], [1.584, 4.618, 5.21], [2.41, 2.627, 8.041], [6.371, 4.962, 0.971], [3.848, 5.06, 2.314], [2.537, 4.903, 3.053], [5.47, 3.575, 7.067], [5.098, 1.647, 0.149], [3.931, 5.707, 6.695], [3.743, 7.322, 6.775], [7.576, 5.414, 7.531], [6.893, 6.194, 5.472], [0.601, 1.311, 4.566], [3.839, 3.603, 5.075], [8.047, 1.541, 0.623], [3.841, 8.015, 1.769], [1.87, 3.451, 0.463], [1.568, 4.998, 6.62], [4.436, 8.008, 4.168], [1.471, 6.929, 1.762], [8.454, 8.658, 2.965], [6.203, 5.375, 2.415], [7.402, 1.947, 8.034], [1.465, 5.644, 2.39], [5.591, 7.552, 0.144], [3.415, 7.979, 8.062], [0.122, 5.001, 2.472], [1.387, 7.732, 6.239], [5.202, 5.14, 7.354], [2.14, 8.603, 3.46], [6.381, 5.998, 6.922], [6.546, 3.442, 1.026], [7.735, 7.084, 0.806], [8.567, 2.977, 7.683], [1.103, 7.824, 7.612], [4.976, 4.302, 4.354], [2.375, 8.066, 2.041], [5.296, 1.284, 5.293], [2.554, 5.52, 4.437], [5.674, 3.088, 2.274], [6.08, 7.412, 7.407]], "H": [[5.741, 6.339, 2.45], [1.065, 1.611, 2.504], [5.782, 0.976, 0.712], [8.63, 3.4, 5.306], [2.361, 2.718, 2.75], [2.272, 3.128, 1.391], [2.271, 1.31, 1.025], [5.026, 1.739, 4.352], [7.666, 6.634, 3.226], [3.66, 1.762, 2.156], [4.392, 6.902, 4.251], [6.587, 1.827, 3.792], [6.019, 6.426, 4.854], [1.258, 6.02, 6.695], [2.289, 0.995, 3.253], [8.356, 1.366, 5.15], [2.188, 6.52, 4.368], [0.855, 4.422, 7.149], [8.419, 5.976, 7.18], [4.029, 6.119, 2.509], [0.931, 1.037, 7.202], [2.915, 1.704, 8.23]]}}, "structure_relaxed_by_dft": {"cubic_cell_side_angstrom": 8.662, "positions_angstrom": {"B": [[8.39, 8.012, 8.247], [4.759, 0.85, 7.458], [7.694, 3.936, 6.948], [6.743, 8.211, 4.746], [1.176, 2.177, 6.968], [0.112, 7.669, 1.746], [4.645, 2.07, 1.589], [3.928, 5.252, 5.153]], "C": [[0.232, 0.518, 0.58], [2.123, 8.254, 8.386], [0.357, 3.566, 0.442], [5.003, 8.072, 6.66], [7.536, 5.567, 3.158], [6.571, 3.282, 6.038], [7.596, 5.631, 0.354], [4.164, 3.035, 6.39], [4.171, 1.571, 6.205], [2.544, 4.925, 0.207], [6.076, 2.756, 8.379], [0.427, 7.709, 5.284], [0.212, 1.522, 3.106], [8.114, 2.739, 2.811], [6.504, 7.727, 1.104], [2.728, 8.055, 5.901], [0.421, 3.779, 3.29], [7.082, 8.495, 3.327], [6.415, 3.867, 4.646], [0.125, 4.976, 0.909], [3.868, 4.992, 0.849], [7.322, 8.208, 7.093], [3.107, 8.49, 4.559], [2.938, 0.934, 5.611], [6.479, 1.79, 5.966], [4.264, 7.763, 0.494], [1.478, 5.728, 0.863], [0.764, 8.494, 4.091], [5.357, 8.463, 5.23], [0.165, 4.281, 4.719], [5.06, 5.131, 0.206], [6.715, 2.824, 3.426], [2.333, 3.277, 4.783], [7.469, 5.04, 4.589], [1.754, 0.348, 0.938], [2.835, 4.889, 7.361], [1.756, 1.956, 5.419], [7.695, 7.566, 5.692], [6.137, 8.228, 2.38], [7.974, 2.829, 1.321], [1.957, 3.497, 3.343], [5.077, 4.412, 2.865], [4.776, 8.207, 2.773], [7.059, 1.038, 6.942], [3.163, 3.472, 7.271], [1.58, 4.62, 5.216], [2.42, 2.628, 8.041], [6.374, 4.978, 0.976], [3.843, 5.059, 2.319], [2.53, 4.885, 3.054], [5.473, 3.597, 7.065], [5.128, 1.642, 0.147], [3.941, 5.702, 6.678], [3.724, 7.293, 6.791], [7.578, 5.407, 7.524], [6.879, 6.187, 5.471], [0.607, 1.325, 4.569], [3.83, 3.613, 5.064], [8.001, 1.533, 0.614], [3.831, 8.017, 1.791], [1.889, 3.451, 0.477], [1.571, 4.994, 6.628], [4.417, 8.004, 4.179], [1.461, 6.925, 1.805], [8.454, 0.014, 2.969], [6.204, 5.383, 2.423], [7.402, 1.968, 8.01], [1.466, 5.623, 2.382], [5.587, 7.529, 0.161], [3.329, 7.732, 8.138], [0.117, 4.991, 2.472], [1.38, 7.73, 6.229], [5.204, 5.136, 7.351], [2.137, 8.623, 3.468], [6.375, 5.991, 6.919], [6.547, 3.457, 1.022], [7.752, 7.102, 0.783], [8.586, 2.974, 7.676], [1.081, 7.847, 7.583], [4.981, 4.3, 4.344], [2.361, 8.073, 2.063], [5.288, 1.287, 5.237], [2.542, 5.515, 4.433], [5.675, 3.076, 2.267], [6.07, 7.402, 7.414]], "H": [[5.731, 6.342, 2.479], [1.066, 1.617, 2.469], [5.863, 0.977, 0.664], [8.62, 3.397, 5.321], [2.369, 2.697, 2.761], [2.317, 3.143, 1.402], [2.241, 1.305, 1.016], [5.032, 1.697, 4.269], [7.681, 6.639, 3.242], [3.637, 1.788, 2.125], [4.366, 6.871, 4.251], [6.598, 1.824, 3.804], [6.011, 6.406, 4.844], [1.278, 6.017, 6.701], [2.298, 1.012, 3.26], [8.344, 1.387, 5.132], [2.204, 6.532, 4.359], [0.867, 4.433, 7.18], [8.417, 5.968, 7.155], [3.989, 6.119, 2.528], [0.99, 1.058, 7.288], [2.903, 1.684, 8.215]]}}, "run_times": ["melt and quenches on learned NEPs in LAMMPS, and an anneal on PET-MAD-S 1.6, 6 runs (115 to 116 atoms): 4,013 to 4,430 s each on 4 vCPUs (Intel Xeon).", "r²SCAN+rVV10 relaxation in VASP, 6 runs (115 to 116 atoms): 271 to 798 s each on 16 vCPUs (AMD EPYC, Intel Xeon).", "r²SCAN response to a field in VASP, with no result, 2 runs: 30 to 42 s each on 16 vCPUs (Intel Xeon).", "r²SCAN+rVV10 elastic constants in VASP, 6 runs (115 to 116 atoms): 377 to 815 s each on 16 vCPUs (AMD EPYC, Intel Xeon).", "HSE06 levels in VASP, 4 runs (115 to 116 atoms): 46 to 394 s each on 16 vCPUs (AMD EPYC, Intel Xeon).", "r²SCAN optical spectrum in VASP, 4 runs (115 to 116 atoms): 148 to 366 s each on 16 vCPUs (AMD EPYC, Intel Xeon).", "r²SCAN response to a field in VASP, 2 runs (115 to 116 atoms): 320 to 1,277 s each on 16 vCPUs (AMD EPYC, Intel Xeon).", "r²SCAN+rVV10 force constants in VASP, with no result: 407 s on 16 vCPUs (AMD EPYC).", "r²SCAN+rVV10 force constants in VASP (116 atoms): 385 s on 16 vCPUs (Intel Xeon)."]}